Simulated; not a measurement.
{"what": "The least recoil energy that knocks WH off a surface, as in sputtering and in the ion step of plasma atomic layer etching", "surface": "bare W(110), then modified (added H: 9 in the cell, or 10.6 per nm²)", "kick": "It's given to the group WH, led by its W, with ligands that it shared with its neighbours, along the outward normal.", "series": "Other records change the material, its ending, the modifier, its coverage, the kicked atoms or the angle.", "method": "Born–Oppenheimer molecular dynamics in plane-wave PAW DFT, with r²SCAN in VASP, a cutoff of 400 eV and no dipole correction. It has a shifted 2×2 mesh, Gaussian smearing of 0.2 eV, whose free energy it follows, and the PAW files H and W.", "search": "The kicked atoms are given one common velocity, and the rest start still, at 0 K. Velocity Verlet moves them on VASP's forces, with no thermostat and a time step that keeps each move under about 0.1 Å. As bonds stretch, the electrons are solved again from spin-polarised starts, and a lower state is taken. A trial near the threshold then goes back to about where that state became the lower. The energy that it still gains is added to the outward motion of the kicked atoms and their ligands. A trial ends once the leading atom has turned back, or has come clear, with whatever it carries, by 2.5 Å more than the covalent radii's sum and at least 4 Å, or by 0.8 Å less once it's over the whole slab and pulled by under 0.2 eV/Å. One that does neither in 1.6 ps or 700 steps, or that nears the slab's next image, counts as not leaving. One that is clear counts as leaving if it has energy to spare. That is its kinetic energy along the normal, less the binding that remains and the numerical drift of the total energy, of which a hot molecule, or one with atoms that weren't kicked, is charged only its rise's share. The binding comes from the slab and the fragment calculated apart, each neutral and as it stands. Kicks are tried until one that takes it off and one that doesn't lie within 6%. That assumes that a stronger kick never does less, which can fail where the atom runs into others or can take them with it. Where that seemed likely, a weaker kick was tried too.", "limits": "This is one site and one direction, and counts only the first flight. What leaves is taken to be neutral, and the electrons stay in their lowest state that was found. Their total spin is free to change, which a real flight may be too quick for, and would then cost more. There are no vibrations, which would spread the threshold, and no spin–orbit coupling, which would lower it for a heavy open-shell atom. It isn't the ion energy at which sputtering begins, since an ion passes on only part of its energy, and that has to be turned outwards.", "check_against_measurements": "Three thresholds in r²SCAN were checked against electron-beam damage. A threshold's largest part is the energy to free an atom, which was checked by 24 elements' cohesive energies, without zero-point or spin–orbit terms. In r²SCAN those are a mean of 0.36 eV (6%) off, and the differences between elements 0.51 eV (25%), of which 94% have the right sign. The three thresholds meet the marks that were set beforehand, but those differences miss theirs, of 20%, so a comparison between elemental solids is rough. W's own cohesive energy is 8.06 eV, 9.4% under the measured one (Kittel, 2005). Its bonds to other elements weren't checked.", "slab": "W₆₀H₉, over 85 Å². The slab was cut from the bulk crystal, with 5 atomic layers. The lowest 2 are held at the bulk's places. The modified layer is the lowest, in r²SCAN+rVV10 in our DFT code, of those that learned potentials proposed after 10,841 trial structures. A plasma leaves a layer that is less ordered, and often thicker. Its lattice is r²SCAN+rVV10's, from our DFT code. Its free atoms were relaxed in r²SCAN in VASP, to a largest force of 0.04 eV/Å.", "threshold_in_r²SCAN": {"eV": 11.2, "between_eV": [10.86, 11.46], "found": "as the middle of those two kicks, to within 2.7%", "the_W_leaves_just_above_it_as": "W"}, "the_kicked_atoms": {"about": "In r²SCAN, before the kick. Bonds are judged by distance, up to 1.25 times the covalent radii's sum, but none is counted between a compound's cations, and only one for an H on a non-metal. Bader's charges scatter by about 0.1 e between like atoms.", "kicked_mass_Da": 184.8, "depth_of_the_W_under_the_highest_atom_Å": 1.06, "bonds_to_the_rest_Å": {"W–W": [2.72, 2.72, 2.73, 2.73, 2.75, 2.75, 3.12, 3.16, 3.16, 3.16], "W–H": [1.98, 2.01], "H–W": [2.04, 2.08]}, "bonds_within_the_group_Å": {"W–H": [1.89]}, "in_the_way": "Going straight, a kicked W would pass 1.67 Å from H 51. They're 1.98 Å apart at rest, and their covalent radii sum to 1.93. So it probably has to squeeze past, and the threshold may not be a measure of its bonds alone.", "Bader_charges_e": {"the_kicked_W": 0.36, "the_whole_group": -0.06, "mean_of_the_atoms_that_hold_it": {"H": -0.42, "W": 0.16}}}, "frozen_removal_energy": {"about": "The energy to take the kicked atoms far away with every atom frozen, theirs and the slab's, as single points on the r²SCAN structure. The slab and the free atoms are each neutral, and each the lowest that a few starting spins led to. The other methods start from r²SCAN's electronic states, and only rVV10 has long-range dispersion. Nothing relaxes, so it's more than a desorption energy.", "eV": {"r²SCAN": 10.68, "r²SCAN+rVV10": 11.11, "PBEsol": 11.93, "RPBE": 9.69}, "the_methods": "agree that it costs energy", "spread_eV": 2.24, "spread_%_of_r²SCAN's": 21.0, "moments_in_r²SCAN_μB": {"free WH": 5, "the slab that is left": 0.0}}, "trials_in_r²SCAN": [{"kick_eV": 10.86, "outcome": "the W turned back", "kicked_atoms_that_the_W_left_behind": ["H"], "after_fs": 603, "steps_calculated": 301, "highest_rise_of_the_group's_centre_Å": 4.34, "gained_by_changes_of_spin_state_eV": 0.03, "drift_of_the_total_energy_%_of_the_kick": 0.1}, {"kick_eV": 11.46, "outcome": "W leaves", "kicked_atoms_that_the_W_left_behind": ["H"], "after_fs": 289, "steps_calculated": 150, "highest_rise_of_the_group's_centre_Å": 4.56, "kinetic_energy_along_the_normal_eV": 0.55, "binding_that_remains_eV": 0.18, "spare_eV": 0.36, "gained_by_changes_of_spin_state_eV": 0.03, "drift_of_the_total_energy_%_of_the_kick": 0.0}, {"kick_eV": 15.25, "outcome": "W leaves", "kicked_atoms_that_the_W_left_behind": ["H"], "after_fs": 168, "steps_calculated": 96, "highest_rise_of_the_group's_centre_Å": 4.64, "kinetic_energy_along_the_normal_eV": 4.47, "binding_that_remains_eV": 0.19, "spare_eV": 4.28, "gained_by_changes_of_spin_state_eV": 0.04, "drift_of_the_total_energy_%_of_the_kick": 0.0}], "the_slowest_flight_that_left": {"about": "In r²SCAN, after the kick of 11.46 eV. The rise, the kinetic energy and the pull are along the normal, for the centre of mass of the kicked atoms with any ligands that hung on them, less any that have broken away. Their moment is that within the PAW spheres, which hold only part of it.", "columns": ["fs", "rise_Å", "kinetic_energy_eV", "the_cell's_potential_energy_eV", "pull_back_eV_per_Å", "moment_μB"], "rows": [[16.19, 0.55, 9.94, 1.4, 4.07, 0.0], [31.59, 1.02, 8.06, 3.09, 4.0, 1.42], [50.38, 1.53, 6.33, 4.81, 3.94, 2.19], [70.54, 2.01, 4.47, 6.57, 3.93, 2.48], [96.57, 2.51, 2.92, 8.09, 2.42, 3.83], [129.9, 3.02, 1.73, 9.32, 1.47, 4.19], [170.28, 3.5, 1.1, 9.94, 0.32, 4.4], [222.61, 4.0, 0.68, 10.04, 0.49, 4.5], [281.18, 4.5, 0.56, 10.01, 0.21, 4.54]], "hardest_pull_eV_per_Å": 4.27, "at_a_rise_of_Å": 0.68, "as_W_comes_clear": {"angle_from_the_normal_deg": 28, "kinetic_energy_of_its_sideways_motion_eV": 0.16, "kinetic_energy_of_the_slab_eV": 0.69, "largest_move_of_an_atom_of_the_slab_Å": 0.37}}, "tests_of_the_method": {"The frozen removal energy in r²SCAN on a shifted 4×4 mesh": {"eV": 10.71, "difference_eV": 0.03, "difference_%": 0.3}}, "structure": {"about": "In Å, with atoms counted from 0.", "cell": [[10.485, 0.0, 0.0], [-3.813, 8.088, 0.0], [0.0, 0.0, 24.0]], "symbols": ["W", "W", "W", "W", "W", "W", "W", "W", "W", "W", "W", "W", "W", "W", "W", "W", "W", "W", "W", "W", "W", "W", "W", "W", "W", "W", "W", "W", "W", "W", "W", "W", "W", "W", "W", "W", "H", "H", "H", "W", "W", "W", "W", "W", "W", "W", "W", "W", "W", "W", "W", "H", "H", "H", "W", "W", "W", "W", "W", "W", "W", "W", "W", "W", "W", "W", "H", "H", "H"], "positions": [[-0.477, 4.718, 2.0], [0.0, 7.414, 2.0], [1.43, 0.674, 2.0], [1.906, 3.37, 2.0], [2.383, 6.066, 2.0], [4.289, 2.022, 2.0], [4.766, 4.718, 2.0], [5.242, 7.414, 2.0], [6.672, 0.674, 2.0], [7.149, 3.37, 2.0], [-2.86, 6.066, 2.0], [-0.953, 2.022, 2.0], [0.953, 5.392, 4.235], [5.242, 0.0, 4.235], [2.86, 1.348, 4.235], [3.336, 4.044, 4.235], [3.813, 6.74, 4.235], [5.719, 2.696, 4.235], [6.196, 5.392, 4.235], [0.0, 0.0, 4.235], [8.102, 1.348, 4.235], [-1.906, 4.044, 4.235], [-1.43, 6.74, 4.235], [0.477, 2.696, 4.235], [2.384, 6.065, 6.472], [6.673, 0.674, 6.468], [4.29, 2.021, 6.471], [4.768, 4.717, 6.475], [3.808, 6.743, 8.708], [8.106, 1.337, 8.701], [5.724, 2.675, 8.704], [6.203, 5.38, 8.701], [5.287, 7.392, 10.879], [-0.914, 1.956, 10.843], [7.159, 3.333, 10.876], [-2.836, 6.036, 10.926], [7.791, 1.911, 11.979], [-2.189, 4.62, 11.988], [5.94, 5.975, 11.974], [7.15, 3.369, 6.472], [11.439, -2.022, 6.468], [9.056, -0.675, 6.471], [9.534, 2.021, 6.475], [8.574, 4.047, 8.708], [12.872, -1.359, 8.701], [10.49, -0.021, 8.703], [10.969, 2.684, 8.701], [10.053, 4.696, 10.879], [3.852, -0.74, 10.843], [11.925, 0.637, 10.876], [1.93, 3.34, 10.926], [12.557, -0.785, 11.979], [2.577, 1.924, 11.988], [10.706, 3.279, 11.974], [8.103, 8.761, 6.472], [12.393, 3.37, 6.468], [10.009, 4.717, 6.471], [10.487, 7.413, 6.475], [9.527, 9.439, 8.708], [13.825, 4.033, 8.701], [11.443, 5.371, 8.704], [11.922, 8.076, 8.701], [11.006, 10.088, 10.879], [4.806, 4.652, 10.843], [12.878, 6.029, 10.876], [2.883, 8.732, 10.926], [13.51, 4.607, 11.979], [3.53, 7.316, 11.988], [11.659, 8.671, 11.974]], "held_atoms": [0, 1, 2, 3, 4, 5, 6, 7, 8, 9, 10, 11, 12, 13, 14, 15, 16, 17, 18, 19, 20, 21, 22, 23], "kicked_atoms": [35, 37], "direction_of_the_kick": [0, 0, 1], "moves_of_over_0.2_Å_by_the_end_of_the_trial_at_11.46_eV": {"W 35": [-0.36, 0.7, 4.56], "H 37": [0.11, 0.19, -0.3], "H 38": [-0.06, -0.19, -0.13], "H 51": [0.21, 0.0, -0.13], "H 52": [0.13, 0.05, 0.15]}}, "run_times": ["r²SCAN relaxation in VASP (69 atoms): 866 s on 32 vCPUs (AMD EPYC).", "single point in VASP (r²SCAN), 6 runs (67 to 69 atoms): 246 to 861 s each on 32 vCPUs (AMD EPYC).", "single points of a free atom or molecule in VASP, in several spin states (r²SCAN), 2 runs (1 to 2 atoms): 206 to 588 s each on 16 vCPUs (AMD EPYC).", "a leg of a r²SCAN trajectory in VASP, 13 runs (69 atoms): 3,108 to 7,329 s each on 32 vCPUs (AMD EPYC, Intel Xeon).", "single points in VASP (r²SCAN, r²SCAN+rVV10, PBEsol, RPBE), 2 runs (67 to 69 atoms): 296 to 318 s each on 32 vCPUs (AMD EPYC, Intel Xeon).", "single points of a free atom or molecule in VASP, in several spin states (r²SCAN, r²SCAN+rVV10, PBEsol, RPBE) (2 atoms): 229 s on 16 vCPUs (AMD EPYC).", "r²SCAN single point in VASP, with Bader's charges by critic2 (69 atoms): 237 s on 32 vCPUs (AMD EPYC)."]}